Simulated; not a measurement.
{"property": "binding of a point defect to a dislocation", "host": "Ge", "host_structure": "diamond-cubic", "dislocation": "30° Shockley partial", "burgers_vector": "1/6⟨112⟩, 2.32 Å long", "line": "⟨110⟩", "glide_plane": "{111}", "form": "glide set, with its core atoms paired along the line", "defect": "Pb in place of Ge", "series": ["Substitutes for Ge, and its vacancy, at the 30° Shockley partial in Ge, by defect", "Pb in place of Ge at the dislocations of Ge, by dislocation", "Substitutional Pb at the 30° Shockley partial in diamond-cubic elements, by host"], "definition": "The defect's energy in the perfect crystal less that at its best place found at the core, each over the same cell without it, so that a positive value means attraction. The defect is defined by the atoms added and removed, and may take any shape. The main value has the Fermi level at the middle of each method's own gap, and on each side the charge that HSE06 makes stable there, among those found. The cores' own bands keep their filling.", "cell": "A periodic cell of 576 atoms, 16.1 Å long along the line, has two straight dislocations of opposite sign, joined by a ribbon of intrinsic stacking fault. Each lies 19 Å from the nearest other, and the cell was strained to cancel its mean stress, except along the line. One dislocation takes the defect.", "method": "Plane-wave PAW DFT in our DFT code, at 0 K, with no vibrations or spin–orbit coupling. Every run has a cutoff of 330 eV (the middle of its fade, and below the program's default for many elements), with our DFT code's larger frozen core for Ge, and Gaussian smearing of 0.01 eV. r²SCAN relaxed the structures, at its own lattice. The values in HSE06 and a dielectric-dependent r²SCAN hybrid (5.6% exact exchange, which is 1/ε∞ in r²SCAN) are single points on those. Each supercell's energy follows our DFT code's search for lower electronic states, magnetic ones included. The reference is a perfect supercell of 576 atoms with the same length along the line. Forces are under 0.02 eV/Å, at the k-point (¼, ¼, ¼). Charged cells have Kumagai and Oba's correction, with r²SCAN's static permittivity (a mean of 17.7), and the two cells are aligned by the potential at the atoms farthest from the cores. A charge counts only where our own test finds its carriers bound to the defect, and not spread through the cell or along a core. A carrier that only a hybrid's own relaxation would trap is missed.", "search": "At the core the learned potential PET-MAD made 79 relaxations, from unlike sites and from random leaps. At each charge of the main search another learned potential relaxed 59 starts. DFT relaxed 13 structures: the lowest of those and some sites picked for their strain or bonding, and at other charges its own lowest and some with a bond opened. The perfect crystal was searched likewise, with 3 in DFT.", "known_errors": "This kind of calculation missed its small check against measurements. In Si, r²SCAN binds neutral O 44% and neutral B 90% more strongly than measured, and neutral Au 53% more weakly, though measurements average over sites. A weaker check of sites, mostly against images of nitride alloys, passed with 9 of 10: in eight cases in GaN, AlN and diamond (four from one experiment) r²SCAN puts the solute on the observed side of the core, as its size alone would, and in GaN it picks the dislocation that gathers more Al, but not the one that gathers more Mg. Binding energies in other hosts, and the charge levels, are unchecked. In 15 repeats, a cell with 1.8 times the atoms changed r²SCAN's binding by 0.025 eV (3%) on average, and by up to 0.08 eV (20%) for a charged dopant in GaAs. In 5, a longer line changed it by 0.016 eV (1%) on average. In 29 random cases, two searches from different seeds, one twice as wide and neither with exchanges of atoms, gave main values within 0.05 eV in 25. For a vacancy and an interstitial in SiC they differed by 0.6 and 0.7 eV (19 and 66%). In 6 cases the energy at some charge differed by over 0.1 eV, so the other charges and the levels are less sure. On 67 bindings in 14 semiconductors, r²SCAN in VASP differed by 0.024 eV (2%) on average, and at most by 0.18 eV (43%), for Cu in InP. That leaves out five in which VASP ended in another spin state, and those in which it gave no value. In 58 tests of r²SCAN, PBEsol and RPBE on small cells, these settings gave forces within 0.5% of those at 600 eV with the default cores.", "doubts": ["Some of these results are doubtful; see the notes after them."], "charge": {"at_the_core": 0, "in_the_perfect_crystal": 0}, "binding_energy_eV": {"r²SCAN": 0.34, "HSE06": 0.33, "dielectric-dependent r²SCAN hybrid": 0.35}, "agreement": "All find attraction. They span 0.02 eV, or 6% of their mean size.", "by_charge": {"+2": {"r²SCAN at the core": "leaves holes in a band", "r²SCAN in the perfect crystal": "leaves holes in a band"}, "0": {"r²SCAN at the core": "4 Ge at 2.63–2.73 Å, 0.0 μB", "r²SCAN in the perfect crystal": "4 Ge at 2.64–2.65 Å, 0.0 μB", "binding_eV": {"r²SCAN": 0.34, "HSE06": 0.33}}, "−2": {"r²SCAN at the core": "leaves electrons in a band", "r²SCAN in the perfect crystal": "leaves electrons in a band"}}, "charge_levels": {"about": "Transitions between the charges that count, in eV above the perfect crystal's valence edge, so with no shallow, hydrogen-like ones. HSE06 has only the charges that r²SCAN makes stable in or near its gap, at the core or in the crystal. The core's are given only within the window in which the clean core stays neutral, as judged by the clean array's bands and by opening a bond to trap two carriers.", "r²SCAN": {"crystal's_gap": 0.34, "in_the_perfect_crystal": "none found", "window": [0.09, 0.23], "at_the_core": "none found", "binding_eV_with_the_Fermi_level_at_the_window's_ends": [0.34, 0.34]}, "HSE06": {"crystal's_gap": 0.77, "in_the_perfect_crystal": "none found", "window": [0.11, 0.61], "at_the_core": "none found", "binding_eV_with_the_Fermi_level_at_the_window's_ends": [0.33, 0.33]}}, "by_place": {"about": "r²SCAN's binding at each unlike place that it relaxed, with the charge 0 there and in the perfect crystal.", "columns": ["x from the core's middle (Å)", "y", "the clean site's volume (% over the crystal's)", "nearest atoms", "binding (eV)"], "rows": [[-0.5, -3.2, 5.8, "4 Ge at 2.63–2.73 Å", 0.34], [-0.5, -3.2, 4.3, "4 Ge at 2.63–2.73 Å", 0.34], [1.8, -2.5, 5.8, "4 Ge at 2.67–2.70 Å", 0.3], [-1.8, 0.0, 8.5, "4 Ge at 2.67–2.69 Å", 0.26], [0.2, 0.9, 1.7, "4 Ge at 2.61–2.78 Å", 0.12], [11.2, -9.1, 0.1, "4 Ge at 2.64–2.65 Å", 0.01, "between the dislocations"], [-1.1, 4.2, -4.8, "4 Ge at 2.60–2.65 Å", -0.25]]}, "structures_in_r²SCAN": {"about": "Of the main states. Atoms are given in Å from the guest, with z along the line, and at the core y normal to {111}. The crystal's nearest neighbours are 2.46 Å apart. A Löwdin charge depends on its basis, and suits only a comparison of the two places.", "clean_core": {"period_ang": 8.03, "in_8.03_ang_of_line": {"rings_of_3_4_5_or_7_atoms": {"5": 3}, "atoms_without_their_four_usual_neighbours": {}}, "shortest_and_longest_bonds_ang": {"Ge–Ge": [2.41, 2.57]}, "least_and_greatest_bond_angle_deg": [90, 126]}, "at_the_core": {"ang_from_the_core's_middle": 3.3, "side": "away from the extra half-plane (stretched)", "clean_site's_Voronoi_volume_percent_over_the_crystal's": 5.8, "clean_site's_neighbours": {"Ge": 4}, "electron's_potential_energy_at_the_clean_site_over_the_far_atoms'_eV": -0.11, "nearest_atoms": "4 Ge at 2.63–2.73 Å", "ang_off_its_site": 0.07, "host_atoms_that_moved_over_0.3_bonds": 0, "Lowdin_charge_e": 0.18, "moment_added_to_the_cell_muB": 0.0, "atoms": ["Pb 0.00 0.00 0.00", "Ge -1.36 0.80 2.11", "Ge -0.02 -2.69 0.13", "Ge 2.54 0.79 0.51", "Ge -1.36 0.83 -2.21", "Ge 3.59 -0.11 -1.54", "Ge -1.61 3.20 1.63", "Ge -0.01 -0.03 -4.01", "Ge 1.16 -3.43 -1.86", "Ge 0.00 -0.03 4.09", "Ge -3.64 -0.11 1.93", "Ge -2.38 -3.42 0.02", "Ge 1.17 -3.42 2.19", "Ge -3.64 -0.10 -2.14", "Ge 2.62 3.23 0.96", "Ge 2.38 0.72 -3.54", "Ge -1.46 3.26 -2.56", "Ge 3.61 -0.14 2.51"]}, "in_the_perfect_crystal": {"nearest_atoms": "4 Ge at 2.64–2.65 Å", "ang_off_its_site": 0.0, "host_atoms_that_moved_over_0.3_bonds": 0, "Lowdin_charge_e": 0.17, "moment_added_to_the_cell_muB": 0.0, "relaxation_volume_from_the_cell's_pressure_ang3": 15.2, "atoms": ["Pb 0.00 0.00 0.00", "Ge 1.25 -0.88 2.15", "Ge 1.25 -0.88 -2.16", "Ge 0.00 2.64 0.00", "Ge -2.49 -0.88 0.00", "Ge 0.00 0.00 4.05", "Ge 0.00 0.00 -4.06", "Ge 3.52 0.00 2.03", "Ge 2.34 3.32 0.00", "Ge -3.53 0.00 2.03", "Ge -1.17 3.33 2.03", "Ge 3.52 0.00 -2.04", "Ge -2.35 -3.32 0.00", "Ge 1.18 -3.32 2.03", "Ge -3.52 0.00 -2.03", "Ge 1.18 -3.32 -2.04", "Ge -1.17 3.32 -2.03"]}}, "notes_on_the_results": {"doubts": ["Our DFT code warned of gap_may_close in HSE06 and the dielectric-dependent r²SCAN hybrid."]}, "run_times": ["r²SCAN relaxation of the host alone in the dipole's cell, with a search for lower electronic states, in our DFT code (576 atoms): 397 s on 32 vCPUs (AMD EPYC).", "a search of a defect's sites and shapes, with the learned potential PET-MAD, 2 runs (576 atoms): 124 to 150 s each on 16 vCPUs (Intel Xeon).", "r²SCAN relaxation of the defect in the dipole's cell, with a search for lower electronic states, in our DFT code, 13 runs (576 atoms): 28 to 34 s each on one H100.", "relaxations with a learned potential, and not DFT, 6 runs (576 atoms): 5 to 12 s each on one shared H100.", "HSE06 single point of the defect in the dipole's cell, with a search for lower electronic states, in our DFT code (576 atoms): 52 s on one H100.", "HSE06 single point of the host alone in the dipole's cell, with a search for lower electronic states, in our DFT code (576 atoms): 48 s on one H200.", "r²SCAN relaxation of carriers that the clean core traps, in the dipole's cell, with a search for lower electronic states, in our DFT code, 2 runs (576 atoms): 408 to 462 s each on 32 vCPUs (AMD EPYC).", "dielectric-dependent r²SCAN hybrid single point of the defect in the dipole's cell, with a search for lower electronic states, in our DFT code (576 atoms): 69 s on one H100.", "dielectric-dependent r²SCAN hybrid single point of the host alone in the dipole's cell, with a search for lower electronic states, in our DFT code (576 atoms): 66 s on one H200.", "r²SCAN relaxation of the host alone in the perfect supercell, with a search for lower electronic states, in our DFT code (576 atoms): 359 s on 32 vCPUs (AMD EPYC).", "r²SCAN relaxation of the defect in the perfect supercell, with a search for lower electronic states, in our DFT code, 3 runs (576 atoms): 28 to 33 s each on one H100.", "HSE06 single point of the defect in the perfect supercell, with a search for lower electronic states, in our DFT code (576 atoms): 51 s on one H100.", "HSE06 single point of the host alone in the perfect supercell, with a search for lower electronic states, in our DFT code (576 atoms): 46 s on one H200.", "dielectric-dependent r²SCAN hybrid single point of the defect in the perfect supercell, with a search for lower electronic states, in our DFT code (576 atoms): 65 s on one H100.", "dielectric-dependent r²SCAN hybrid single point of the host alone in the perfect supercell, with a search for lower electronic states, in our DFT code (576 atoms): 62 s on one H200."]}